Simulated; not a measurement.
{"formula": "LaTaN3", "space_group": "C2/m", "property": "electric field gradients and quadrupole couplings", "method": {"name": "r²SCAN", "program": "dft", "known_error": "In our tests on 74 crystals, 83 quadrupole couplings of various elements lay typically 10% from the measured ones, and within 25% four times in five, though small ones can be far off."}, "notes": ["The gradients are for atoms at rest. Vzz is the tensor's principal value of largest size. A coupling is the size of eQVzz/h, for the isotope's tabulated quadrupole moment Q (Stone, IAEA, INDC(NDS)-0833, 2021). A site's number counts its element's sites in the structure's order.", "Spin–orbit coupling is left out, which can move the gradients at and beside Ta. In our tests it moved some heavy elements' by next to nothing, and Bi's in Bi₂Se₃ by over half.", "The remaining notes are on the crystal's structure and ground state.", "The gap in r²SCAN is typically 20 to 30% too narrow, by our tests."], "caution": "Some of these results are doubtful; see the notes after them.", "values": {"sites": {"La": {"Vzz_1e21_V_per_m2": 19.9, "asymmetry": 0.64, "isotope": "139La", "quadrupole_coupling_size_MHz": 99.1, "highest_NQR_line_MHz": 20.3}, "Ta": {"Vzz_1e21_V_per_m2": -6.56, "asymmetry": 0.98, "isotope": "181Ta", "quadrupole_coupling_size_MHz": 503, "highest_NQR_line_MHz": 96.6}, "N1": {"Vzz_1e21_V_per_m2": -1.11, "asymmetry": 0.55, "Vzz_axis": "towards a neighbouring Ta", "isotope": "14N", "quadrupole_coupling_size_MHz": 0.547, "highest_NQR_line_MHz": 0.485}, "N2": {"Vzz_1e21_V_per_m2": -2.01, "asymmetry": 0.47, "Vzz_axis": "towards a neighbouring Ta", "isotope": "14N", "quadrupole_coupling_size_MHz": 0.995, "highest_NQR_line_MHz": 0.863}, "N3": {"Vzz_1e21_V_per_m2": 6.53, "asymmetry": 0.15, "Vzz_axis": "towards a neighbouring N", "isotope": "14N", "quadrupole_coupling_size_MHz": 3.23, "highest_NQR_line_MHz": 2.54}}}, "structure": {"cell": {"a": 14.783, "b": 3.755, "c": 5.989, "beta": 107.05}, "sites": [["La", "4i", 0.0903, 1, 0.2906], ["Ta", "4i", 0.3388, 1, 0.1221], ["N", "4i", 0.1906, 1, 0.0249], ["N", "4i", 0.3705, 1, 0.4495], ["N", "4i", 0.4639, 1, 0.0497]], "relaxed_in": "r²SCAN", "starting_structure": "a calculated one from the Alexandria database"}, "ground_state": {"method": "r²SCAN", "program": "dft", "energy_above_hull_meV_per_atom": 81, "magnetic_order": "none"}, "notes_on_the_results": {"notes": ["By Löwdin's projections, N1's p orbital along the axis of Vzz holds 1.44 electrons, and the two across it 1.42 each on average; N2's p orbital along the axis of Vzz holds 1.37 electrons, and the two across it 1.39 each on average; N3's p orbital along the axis of Vzz holds 1.13 electrons, and the two across it 1.46 each on average. These counts move charge from anions to cations, so they compare only between sites with like neighbours, and to about 0.03 electron. In our tests such counts followed large changes of a gradient, but not always those of about 10%.", "Where the asymmetry is near 1, Vzz's sign and axis say little.", "The remaining notes are on the crystal's structure and ground state.", "The crystal's relaxation began in space group P-1 with 10 atoms in the primitive cell, and ended within 0.03 Å of the higher symmetry of space group C2/m.", "Another structure of this formula, one from the Materials Project in space group P2_1/c, lies 22 meV per atom below the crystal."]}, "run_times": {"this_property": ["r²SCAN single point with electric field gradients (10 atoms, 300 k-points): 12 s on 16 vCPUs (Intel Xeon).", "r²SCAN single point (10 atoms, 300 k-points): 13 s on 16 vCPUs (Intel Xeon).", "Together these used 6.7 vCPU-minutes."]}}